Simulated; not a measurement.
{"formula": "Pt4AlSi3", "space_group": "Pm", "property": "surface energy and work function", "of": {"face": "(1 0 0)", "terminations": ["Si, with 2 Pt at 0.94 Å beneath it as cut", "Si, with 2 Pt at 0.98 Å, Si at 2.01 Å and Al at 2.78 Å beneath it as cut"]}, "method": {"name": "r²SCAN on a slab", "program": "dft", "known_error": "In our r²SCAN tests, work functions were 0.2 eV too low on average and up to 0.7 (37 faces of 16 crystals), and five elements' mean surface energies within 21% of measurement; compounds' are untested."}, "notes": ["The surface stress is rough: in our test on one face of a metal, it went from 0.8 to 1.9 N/m with the mesh and the thickness.", "The cut breaks 27.6 Pt–Si (2.42 to 2.68 Å) and 9.2 Pt–Pt (2.83 to 2.84 Å) bonds per nm², for the two new faces together.", "The slab's two sides differ, so its energy and stress are their means, and any pair of numbers is in the order of the terminations.", "The slab is bare and stoichiometric. A learned potential (PET-OMat) chose its cut and starting positions, from which r²SCAN relaxed it, with its middle held. A reconstruction may have been missed, and no other thickness was tried.", "The values leave out spin–orbit coupling."], "values": {"mean_surface_energy_J_per_m2": 1.88, "work_function_eV": [5.0, 5.11], "mean_tensile_surface_stress_averaged_over_directions_N_per_m": 2.8, "outer_atoms_move_out_from_slab_middle_A": [{"Si": -0.11}, {"Si": -0.09}]}, "structure": {"cell": {"a": 5.579, "b": 3.603, "c": 6.026, "beta": 90.29}, "sites": [["Pt", "1a", 0, 0, 0], ["Pt", "1a", 0.4956, 0, 0.9005], ["Pt", "1b", -0.0022, 0.5, 0.3807], ["Pt", "1b", 0.4891, 0.5, 0.5045], ["Al", "1a", 0.8147, 0, 0.61], ["Si", "1a", 0.316, 0, 0.281], ["Si", "1b", 0.1676, 0.5, 0.7726], ["Si", "1b", 0.6761, 0.5, 0.1161]], "relaxed_in": "r²SCAN", "starting_structure": "a guess, made by putting other elements into another crystal's structure, and relaxing or resizing it with learned potentials", "slab": {"atoms": 24, "thickness_A": 16.7, "surface_cell": {"a": 3.6, "b": 6.03, "gamma": 90.0}}}, "ground_state": {"method": "r²SCAN", "program": "dft", "energy_above_hull_meV_per_atom": 0, "magnetic_order": "none"}, "notes_on_the_results": {"notes": ["Another cut of this face gives 1.85 J/m², as the mean of its two sides."]}, "run_times": {"this_property": ["The learned potential PET-OMat, first guess at the structure, which DFT may not use (8 atoms): 7 s on 4 vCPUs (AMD EPYC).", "The learned potential PET-OMat, screening and relaxations of candidate slabs, 3 runs (at most 112 atoms): from 55 s (1 face) to 4.1 min (15 faces) on 16 vCPUs (AMD EPYC), summing to 6.6 min.", "r²SCAN relaxation in a fixed cell, 5 runs (cell with vacuum): from 43 s (24 atoms, 60 k-points, 6 steps) to 3.0 min (48 atoms, 35 k-points, 7 steps) on 16 vCPUs (Intel Xeon), summing to 7.2 min.", "r²SCAN single point, 10 runs: from 21 s (8 atoms, 1,620 k-points) to 2.9 min (48 atoms, 80 k-points, cell with vacuum) on 16 vCPUs (Intel Xeon), summing to 14 min.", "Together these used 7.5 vCPU-hours.", "These runs were for 5 cuts of its faces together."]}}